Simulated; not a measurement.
{"formula": "ZnInGaO4", "space_group": "R3m", "property": "point defect", "of": {"defect": "Sn on Zn's site"}, "method": {"name": "HSE06 supercell at one k-point, with the atoms relaxed from where r²SCAN left them after a search in PBEsol, and corrected for its size, with r²SCAN's changes of energy in a larger supercell of 175 atoms", "program": "VASP 6.6.1, with our DFT code for the band gap and the permittivities, and pydefect 0.10.1 for the correction", "known_error": "This sort of defect wasn't checked systematically, but donors' levels deeper than 0.1 eV were 0.3 eV from measured ones on average, and anion vacancies' 0.5 eV; those tests had no larger supercell and no relaxation in the hybrid. This method failed a later check on impurities of many sorts, though it would have passed without the cases in Ge. It missed 11 of 52 measured levels, and we allowed at most a fifth. With each missed one put at a band edge, it was off by 17% of the gap on average, and a guess of mid-gap by 24%. That leaves out 54 more, which it hadn't settled or hadn't been run for. Of the 33 in hosts other than Ge it missed 2, and was off by 9%, against that guess's 24%."}, "notes": ["Charges from +2 to 0 were calculated, in a supercell of 63 atoms whose images lie 9.9 Å apart. There, at one mean-value k-point, away from Γ, VASP relaxed eleven defect structures with PBEsol, and then, with r²SCAN, the best at each charge that the defect held. A relaxation stops, often at its first step in the second functional, once it is predicted to gain under 4 meV more in the first or 8 meV in the second, and that gain is counted. One that runs out of steps may have up to 50 meV left. The size correction (after Kumagai and Oba) uses a static permittivity of 9.4 to 13.0 by axis.", "Only the nearest neighbours are listed, so longer bonds may be left out.", "The remaining notes are on the crystal's structure and ground state.", "The gap of an oxide of Zn, Cd, In or tetravalent Sn in r²SCAN is often half the real one."], "caution": "Some of these results are doubtful; see the notes after them.", "values": {"host_band_gap_eV": 3.03, "stable_charges": [2, 1, 0], "further_charges_may_be_stable": true, "transition_levels": [{"charges": "+2/+1", "above_valence_band_eV": 2.92, "below_conduction_band_eV": 0.11, "kind": "shallow donor"}, {"charges": "+1/0", "above_valence_band_eV": 3.0, "below_conduction_band_eV": 0.03, "kind": "shallow donor"}]}, "structure": {"cell": {"a": 3.311, "c": 25.764}, "sites": [["Zn", "3a", 0, 0, 0], ["In", "3a", 0, 0, 0.2157], ["Ga", "3a", 0, 0, 0.4316], ["O", "3a", 0, 0, 0.0977], ["O", "3a", 0, 0, 0.3553], ["O", "3a", 0, 0, 0.5074], ["O", "3a", 0, 0, 0.9235]], "relaxed_in": "r²SCAN", "starting_structure": "a calculated one from the Materials Project"}, "ground_state": {"method": "r²SCAN", "program": "our DFT code", "energy_above_hull_meV_per_atom": 22, "magnetic_order": "none"}, "notes_on_the_results": {"notes": ["VASP then relaxed the perfect cell and two of the defect's structures in HSE06, on the same lattice. The perfect cell's atoms moved by up to 0.02 Å, which gained 0.02 eV, and the defect's structures were given the same moves beforehand. The valence-band top is the perfect cell's highest level, moved by r²SCAN's step from its k-point to the true top. The gap of 3.03 eV is HSE06's by our DFT code on r²SCAN's structure, plus the 0.02 eV by which relaxing widened it at the cell's k-point.", "With r²SCAN, VASP also relaxed the states that are stable or nearly so in a larger supercell, of 175 atoms whose images lie 12.8 Å apart, and corrected them likewise. That changed their energies by −0.04 eV at +2. HSE06 wasn't run in that cell, and its energies at those charges are given the same changes.", "As the Fermi level rises through the gap, the defect's charge goes from +2 to +1, then 0. (+2/+1) is shallow: no deeper state of its electron was found, and a hydrogen-like model with a calculated band mass of 0.23 free-electron masses binds it by roughly 0.11 eV. (+1/0) is shallow: no deeper state of its electron was found, and a hydrogen-like model with a calculated band mass of 0.23 free-electron masses binds it by roughly 0.029 eV. No negative state was found to be stable in the gap.", "Counting from the valence-band top, the study from r²SCAN's energies, in HSE06's gap of 3.01 eV on r²SCAN's structure, has (+2/+1) shallow, about 0.11 eV from the conduction-band bottom by a hydrogen-like model; (+1/0) shallow, about 0.029 eV from the conduction-band bottom by a hydrogen-like model.", "At a charge of +2, it has 5 O at 1.97 to 2.27 Å, where Zn had 4 O at 1.99 Å.", "The defect's own relaxation in HSE06 gained 0.02 eV at +2 and 0.03 eV at +1.", "No run was made at a negative charge, since the search stops where PBEsol shows no level of the defect's own for more electrons, so such a state isn't ruled out.", "A shallow level's depth isn't the hybrid's own, since the model takes its mass and permittivity from the study in r²SCAN. HSE06 often makes so wide a gap too narrow, by a few tenths of an eV or, in the widest, by over 2 eV, so levels may lie further from one edge or both than is given, and one just inside the true gap may be missed.", "The functionals r²SCAN and HSE06 agree that this defect can turn positive (a donor level), and that it is stable at a charge of +2, +1 and 0. A level counts here however deep it is, and needn't dope the crystal. Further charges may be stable in each. Of the levels that can be compared, (+2/+1) differs most: r²SCAN and HSE06 make it shallow by the same hydrogen-like model, and differ by under 1% of the gap. These results aren't independent: the hybrid starts from r²SCAN's structures and spins and tries no other charge, and r²SCAN takes HSE06's band edges. The defect wasn't calculated in DD-RSH-CAM.", "Across a series of dopants on Zn's site in this crystal, r²SCAN, HSE06 and DD-RSH-CAM mostly agree on the trend of the levels that all three give as values. Among 15 dopants, 74 pairs of those levels have the same charges and lie at least 5% of the gap apart in some functional, and all three put 62 of these pairs in the same order. That leaves out any level that one of them doesn't settle, on which they may agree less. On whether a dopant can turn positive, negative, both or neither anywhere in the gap, they agree for 13 of the 15 whose stable charges all three give."]}, "run_times": {"this_property": ["Our DFT code, r²SCAN single point (7 atoms, 121 k-points): 4 s on 4 vCPUs (AMD EPYC).", "Our DFT code, HSE06 single point with band energies (7 atoms, 121 k-points, bands at 3 k-points): 31 s on 16 vCPUs (AMD EPYC).", "Our DFT code, r²SCAN single point with band energies (7 atoms, 432 k-points, bands at 4 k-points): 5 s on 4 vCPUs (AMD EPYC).", "Our DFT code, r²SCAN DFPT Γ-point phonons, permittivity and Born charges with their ground state (7 atoms, 256 k-points, further k-points of its own for the field's response): 15 s on 16 vCPUs (AMD EPYC).", "pydefect, finite-size charge corrections, 10 runs: 2 to 4 s each on 4 vCPUs (Intel Xeon), summing to 24 s.", "Its runs, timed or not, include those on the perfect crystal, and the semilocal search for the defect's structures."]}}